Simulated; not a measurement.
{"series": "β-hydride elimination, as the reaction changes (crystal: Si; face: (001)-2×1; cover of the other sites: H; site: the two atoms of one dimer; other atom's group: H)", "what_changes": "the reaction", "about": "These values are gathered from the members' own records, and the series may have further members that aren't given here. A pair of members is compared in the methods that have both. The methods disagree on it if two put it in opposite orders, each by more than any stated margin, and it's otherwise too close to tell if one is within that margin. Signs are counted likewise. A percentage is null where the mean size is within the margin. Agreement between methods doesn't show that they're right.", "quantities": [{"quantity": "the barrier from the lowest earlier minimum on the surface to the saddle, in eV", "methods_and_checks": [{"for": ["B(C₂H₅)₂* → BH(C₂H₅)* + C₂H₄(g), at the two atoms of one dimer (Si–B(C₂H₅)₂ and Si–H)", "CH₂CH(CH₃)₂* → H* + CH₂C(CH₃)₂(g), at the two atoms of one dimer (Si–CH₂CH(CH₃)₂ and Si–H)", "C₃H₇* → H* + C₃H₆(g), at the two atoms of one dimer (Si–C₃H₇ and Si–H)", "Ga(C₂H₅)₂* → GaH(C₂H₅)* + C₂H₄(g), at the two atoms of one dimer (Si–Ga(C₂H₅)₂ and Si–H)"], "about": "Plane-wave PAW DFT on slabs in VASP 6.6.1, with no zero-point terms. A learned potential proposed the structures, r²SCAN+rVV10 converged them, and any other method is a single point on those. Too few measurements were found to check this sort of step. Against 2 barriers to ethylene's leaving from ethyl groups on Si(001), with and without Ge, with zero-point terms added and the lowest of our mechanisms for each, r²SCAN+rVV10 was off by 0.06 eV on average (3% of their mean size), and too high in 1. On the same structures the error was 0.17 eV (9%) in HSE06-D3(BJ), 0.16 eV (8%) in rev-vdW-DF2, 0.59 eV (31%) in RPBE. Both references rest on desorption peaks with an assumed prefactor, and are uncertain by about 15%. These checks, and any counts of repeated searches, are from calculations in our DFT code, another code. On our DFT code's structures for 81 cases, VASP's barriers and energies differed from that code's by a mean 0.016 eV in r²SCAN+rVV10 (1.4% of their mean size), by 0.009 eV or less in HSE06-D3(BJ) and RPBE (under 1%), and by 0.031 eV in rev-vdW-DF2 (3%). In the 38 quickest of 64 cases that were repeated whole, r²SCAN+rVV10's values differed by a median 0.013 eV (1%). But three of those searches ended with another path or site, and had values up to fourfold, or 1.5 eV, apart. RPBE has no dispersion term, so can put a state that dispersion binds, as it does a large adsorbed molecule, far too high. The methods' agreement is therefore also counted without it. A value “on a cluster” is a hybrid's on the slab, corrected to the named method on a cluster that is cut from it, and so isn't independent of that hybrid's."}, {"for": ["CH(CH₃)₂* → H* + C₃H₆(g), at the two atoms of one dimer (Si–CH(CH₃)₂ and Si–H)", "GeH₂C₄H₉* → GeH₃* + CH₂C(CH₃)₂(g), at the two atoms of one dimer (Si–GeH₂C₄H₉ and Si–H)"], "about": "Plane-wave PAW DFT on slabs in VASP 6.6.1, with no zero-point terms. A learned potential proposed the structures, r²SCAN+rVV10 converged them, and any other method is a single point on those. Too few measurements were found to check this sort of step. Against 2 barriers to ethylene's leaving from ethyl groups on Si(001), with and without Ge, with zero-point terms added and the lowest of our mechanisms for each, r²SCAN+rVV10 was off by 0.06 eV on average (3% of their mean size), and too high in 1. On the same structures the error was 0.17 eV (9%) in HSE06-D3(BJ), 0.16 eV (8%) in rev-vdW-DF2, 0.59 eV (31%) in RPBE. Both references rest on desorption peaks with an assumed prefactor, and are uncertain by about 15%. These checks, and any counts of repeated searches, are from calculations in our DFT code, another code. On our DFT code's structures for 81 cases, VASP's barriers and energies differed from that code's by a mean 0.016 eV in r²SCAN+rVV10 (1.4% of their mean size), by 0.009 eV or less in HSE06-D3(BJ) and RPBE (under 1%), and by 0.031 eV in rev-vdW-DF2 (3%). In the 38 quickest of 64 cases that were repeated whole, r²SCAN+rVV10's values differed by a median 0.013 eV (1%). But three of those searches ended with another path or site, and had values up to fourfold, or 1.5 eV, apart. RPBE has no dispersion term, so can put a state that dispersion binds, as it does a large adsorbed molecule, far too high. The methods' agreement is therefore also counted without it."}], "members": [{"member": "B(C₂H₅)₂* → BH(C₂H₅)* + C₂H₄(g), at the two atoms of one dimer (Si–B(C₂H₅)₂ and Si–H)", "note": "The path rises with no saddle."}, {"member": "CH(CH₃)₂* → H* + C₃H₆(g), at the two atoms of one dimer (Si–CH(CH₃)₂ and Si–H)", "note": "Its own record lists a doubt.", "r²SCAN+rVV10": 3.38, "HSE06-D3(BJ)": 3.48, "rev-vdW-DF2": 3.18, "RPBE": 3.24}, {"member": "CH₂CH(CH₃)₂* → H* + CH₂C(CH₃)₂(g), at the two atoms of one dimer (Si–CH₂CH(CH₃)₂ and Si–H)", "r²SCAN+rVV10": 2.89, "CCSD(T) on a cluster": 3.17, "HSE06-D3(BJ)": 2.98, "rev-vdW-DF2": 2.74, "RPBE": 2.9, "ωB97M-V on a cluster": 3.1}, {"member": "C₃H₇* → H* + C₃H₆(g), at the two atoms of one dimer (Si–C₃H₇ and Si–H)", "r²SCAN+rVV10": 3.21, "CCSD(T) on a cluster": 3.47, "HSE06-D3(BJ)": 3.31, "rev-vdW-DF2": 3.01, "RPBE": 3.17, "ωB97M-V on a cluster": 3.42}, {"member": "Ga(C₂H₅)₂* → GaH(C₂H₅)* + C₂H₄(g), at the two atoms of one dimer (Si–Ga(C₂H₅)₂ and Si–H)", "note": "Only a part of the step has a saddle."}, {"member": "GeH₂C₄H₉* → GeH₃* + CH₂C(CH₃)₂(g), at the two atoms of one dimer (Si–GeH₂C₄H₉ and Si–H)", "note": "No path was found."}], "agreement": {"margin": 0.03, "all methods but RPBE and CCSD(T) on a cluster and ωB97M-V on a cluster": {"on_each_member's_sign": {"agree": 3, "disagree": 0}, "on_each_pair's_order": {"agree": 3, "disagree": 0}}, "all methods": {"on_each_member's_sign": {"agree": 3, "disagree": 0}, "on_each_pair's_order": {"agree": 3, "disagree": 0}}, "HSE06-D3(BJ) against r²SCAN+rVV10": {"on_each_member's_sign": {"agree": 3, "disagree": 0}, "on_each_pair's_order": {"agree": 3, "disagree": 0}, "mean_difference": 0.0967, "mean_absolute_difference_as_percent_of_the_mean_size": 3.1, "mean_absolute_difference_in_changes_between_members_as_percent_of_their_mean_size": 2.0}, "rev-vdW-DF2 against r²SCAN+rVV10": {"on_each_member's_sign": {"agree": 3, "disagree": 0}, "on_each_pair's_order": {"agree": 3, "disagree": 0}, "mean_difference": -0.183, "mean_absolute_difference_as_percent_of_the_mean_size": 5.8, "mean_absolute_difference_in_changes_between_members_as_percent_of_their_mean_size": 10.2}, "RPBE against r²SCAN+rVV10": {"on_each_member's_sign": {"agree": 3, "disagree": 0}, "on_each_pair's_order": {"agree": 3, "disagree": 0}, "mean_difference": -0.0567, "mean_absolute_difference_as_percent_of_the_mean_size": 2.0, "mean_absolute_difference_in_changes_between_members_as_percent_of_their_mean_size": 30.6}, "CCSD(T) on a cluster against r²SCAN+rVV10": {"on_each_member's_sign": {"agree": 2, "disagree": 0}, "on_each_pair's_order": {"agree": 1, "disagree": 0}, "mean_difference": 0.27, "mean_absolute_difference_as_percent_of_the_mean_size": 8.9, "mean_absolute_difference_in_changes_between_members_as_percent_of_their_mean_size": 6.2}, "ωB97M-V on a cluster against r²SCAN+rVV10": {"on_each_member's_sign": {"agree": 2, "disagree": 0}, "on_each_pair's_order": {"agree": 1, "disagree": 0}, "mean_difference": 0.21, "mean_absolute_difference_as_percent_of_the_mean_size": 6.9, "mean_absolute_difference_in_changes_between_members_as_percent_of_their_mean_size": 0.0}}}, {"quantity": "the largest rise on the whole way from the reactants to the products, any desorption included, in eV", "methods_and_checks": [{"for": ["B(C₂H₅)₂* → BH(C₂H₅)* + C₂H₄(g), at the two atoms of one dimer (Si–B(C₂H₅)₂ and Si–H)", "CH₂CH(CH₃)₂* → H* + CH₂C(CH₃)₂(g), at the two atoms of one dimer (Si–CH₂CH(CH₃)₂ and Si–H)", "C₃H₇* → H* + C₃H₆(g), at the two atoms of one dimer (Si–C₃H₇ and Si–H)", "Ga(C₂H₅)₂* → GaH(C₂H₅)* + C₂H₄(g), at the two atoms of one dimer (Si–Ga(C₂H₅)₂ and Si–H)"], "about": "Plane-wave PAW DFT on slabs in VASP 6.6.1, with no zero-point terms. A learned potential proposed the structures, r²SCAN+rVV10 converged them, and any other method is a single point on those. Too few measurements were found to check this sort of step. Against 2 barriers to ethylene's leaving from ethyl groups on Si(001), with and without Ge, with zero-point terms added and the lowest of our mechanisms for each, r²SCAN+rVV10 was off by 0.06 eV on average (3% of their mean size), and too high in 1. On the same structures the error was 0.17 eV (9%) in HSE06-D3(BJ), 0.16 eV (8%) in rev-vdW-DF2, 0.59 eV (31%) in RPBE. Both references rest on desorption peaks with an assumed prefactor, and are uncertain by about 15%. These checks, and any counts of repeated searches, are from calculations in our DFT code, another code. On our DFT code's structures for 81 cases, VASP's barriers and energies differed from that code's by a mean 0.016 eV in r²SCAN+rVV10 (1.4% of their mean size), by 0.009 eV or less in HSE06-D3(BJ) and RPBE (under 1%), and by 0.031 eV in rev-vdW-DF2 (3%). In the 38 quickest of 64 cases that were repeated whole, r²SCAN+rVV10's values differed by a median 0.013 eV (1%). But three of those searches ended with another path or site, and had values up to fourfold, or 1.5 eV, apart. RPBE has no dispersion term, so can put a state that dispersion binds, as it does a large adsorbed molecule, far too high. The methods' agreement is therefore also counted without it. A value “on a cluster” is a hybrid's on the slab, corrected to the named method on a cluster that is cut from it, and so isn't independent of that hybrid's."}, {"for": ["CH(CH₃)₂* → H* + C₃H₆(g), at the two atoms of one dimer (Si–CH(CH₃)₂ and Si–H)", "GeH₂C₄H₉* → GeH₃* + CH₂C(CH₃)₂(g), at the two atoms of one dimer (Si–GeH₂C₄H₉ and Si–H)"], "about": "Plane-wave PAW DFT on slabs in VASP 6.6.1, with no zero-point terms. A learned potential proposed the structures, r²SCAN+rVV10 converged them, and any other method is a single point on those. Too few measurements were found to check this sort of step. Against 2 barriers to ethylene's leaving from ethyl groups on Si(001), with and without Ge, with zero-point terms added and the lowest of our mechanisms for each, r²SCAN+rVV10 was off by 0.06 eV on average (3% of their mean size), and too high in 1. On the same structures the error was 0.17 eV (9%) in HSE06-D3(BJ), 0.16 eV (8%) in rev-vdW-DF2, 0.59 eV (31%) in RPBE. Both references rest on desorption peaks with an assumed prefactor, and are uncertain by about 15%. These checks, and any counts of repeated searches, are from calculations in our DFT code, another code. On our DFT code's structures for 81 cases, VASP's barriers and energies differed from that code's by a mean 0.016 eV in r²SCAN+rVV10 (1.4% of their mean size), by 0.009 eV or less in HSE06-D3(BJ) and RPBE (under 1%), and by 0.031 eV in rev-vdW-DF2 (3%). In the 38 quickest of 64 cases that were repeated whole, r²SCAN+rVV10's values differed by a median 0.013 eV (1%). But three of those searches ended with another path or site, and had values up to fourfold, or 1.5 eV, apart. RPBE has no dispersion term, so can put a state that dispersion binds, as it does a large adsorbed molecule, far too high. The methods' agreement is therefore also counted without it."}], "members": [{"member": "B(C₂H₅)₂* → BH(C₂H₅)* + C₂H₄(g), at the two atoms of one dimer (Si–B(C₂H₅)₂ and Si–H)", "note": "No saddle was found. Its own record lists a doubt.", "r²SCAN+rVV10": 1.71, "CCSD(T) on a cluster": 1.59, "HSE06-D3(BJ)": 1.77, "rev-vdW-DF2": 1.59, "RPBE": 1.12, "ωB97M-V on a cluster": 1.64}, {"member": "CH(CH₃)₂* → H* + C₃H₆(g), at the two atoms of one dimer (Si–CH(CH₃)₂ and Si–H)", "note": "Its own record lists a doubt.", "r²SCAN+rVV10": 3.38, "HSE06-D3(BJ)": 3.48, "rev-vdW-DF2": 3.18, "RPBE": 3.24}, {"member": "CH₂CH(CH₃)₂* → H* + CH₂C(CH₃)₂(g), at the two atoms of one dimer (Si–CH₂CH(CH₃)₂ and Si–H)", "r²SCAN+rVV10": 2.89, "CCSD(T) on a cluster": 3.17, "HSE06-D3(BJ)": 2.98, "rev-vdW-DF2": 2.74, "RPBE": 2.9, "ωB97M-V on a cluster": 3.1}, {"member": "C₃H₇* → H* + C₃H₆(g), at the two atoms of one dimer (Si–C₃H₇ and Si–H)", "r²SCAN+rVV10": 3.21, "CCSD(T) on a cluster": 3.47, "HSE06-D3(BJ)": 3.31, "rev-vdW-DF2": 3.01, "RPBE": 3.17, "ωB97M-V on a cluster": 3.42}, {"member": "Ga(C₂H₅)₂* → GaH(C₂H₅)* + C₂H₄(g), at the two atoms of one dimer (Si–Ga(C₂H₅)₂ and Si–H)", "r²SCAN+rVV10": 1.53, "CCSD(T) on a cluster": 1.52, "HSE06-D3(BJ)": 1.6, "rev-vdW-DF2": 1.4, "RPBE": 1.39, "ωB97M-V on a cluster": 1.54}, {"member": "GeH₂C₄H₉* → GeH₃* + CH₂C(CH₃)₂(g), at the two atoms of one dimer (Si–GeH₂C₄H₉ and Si–H)", "note": "No path was found."}], "agreement": {"margin": 0.03, "all methods but CCSD(T) on a cluster and RPBE and ωB97M-V on a cluster": {"on_each_member's_sign": {"agree": 5, "disagree": 0}, "on_each_pair's_order": {"agree": 10, "disagree": 0}}, "all methods": {"on_each_member's_sign": {"agree": 5, "disagree": 0}, "on_each_pair's_order": {"agree": 9, "disagree": 1}}, "HSE06-D3(BJ) against r²SCAN+rVV10": {"on_each_member's_sign": {"agree": 5, "disagree": 0}, "on_each_pair's_order": {"agree": 10, "disagree": 0}, "mean_difference": 0.084, "mean_absolute_difference_as_percent_of_the_mean_size": 3.3, "mean_absolute_difference_in_changes_between_members_as_percent_of_their_mean_size": 2.1}, "rev-vdW-DF2 against r²SCAN+rVV10": {"on_each_member's_sign": {"agree": 5, "disagree": 0}, "on_each_pair's_order": {"agree": 10, "disagree": 0}, "mean_difference": -0.16, "mean_absolute_difference_as_percent_of_the_mean_size": 6.3, "mean_absolute_difference_in_changes_between_members_as_percent_of_their_mean_size": 4.4}, "RPBE against r²SCAN+rVV10": {"on_each_member's_sign": {"agree": 5, "disagree": 0}, "on_each_pair's_order": {"agree": 9, "disagree": 1}, "mean_difference": -0.18, "mean_absolute_difference_as_percent_of_the_mean_size": 7.2, "mean_absolute_difference_in_changes_between_members_as_percent_of_their_mean_size": 25.0}, "CCSD(T) on a cluster against r²SCAN+rVV10": {"on_each_member's_sign": {"agree": 4, "disagree": 0}, "on_each_pair's_order": {"agree": 6, "disagree": 0}, "mean_difference": 0.103, "mean_absolute_difference_as_percent_of_the_mean_size": 7.2, "mean_absolute_difference_in_changes_between_members_as_percent_of_their_mean_size": 23.6}, "ωB97M-V on a cluster against r²SCAN+rVV10": {"on_each_member's_sign": {"agree": 4, "disagree": 0}, "on_each_pair's_order": {"agree": 6, "disagree": 0}, "mean_difference": 0.09, "mean_absolute_difference_as_percent_of_the_mean_size": 5.4, "mean_absolute_difference_in_changes_between_members_as_percent_of_their_mean_size": 16.7}}}, {"quantity": "the reaction energy, in eV", "methods_and_checks": [{"for": ["B(C₂H₅)₂* → BH(C₂H₅)* + C₂H₄(g), at the two atoms of one dimer (Si–B(C₂H₅)₂ and Si–H)", "CH₂CH(CH₃)₂* → H* + CH₂C(CH₃)₂(g), at the two atoms of one dimer (Si–CH₂CH(CH₃)₂ and Si–H)", "C₃H₇* → H* + C₃H₆(g), at the two atoms of one dimer (Si–C₃H₇ and Si–H)", "Ga(C₂H₅)₂* → GaH(C₂H₅)* + C₂H₄(g), at the two atoms of one dimer (Si–Ga(C₂H₅)₂ and Si–H)"], "about": "Plane-wave PAW DFT on slabs in VASP 6.6.1, with no zero-point terms. A learned potential proposed the structures, r²SCAN+rVV10 converged them, and any other method is a single point on those. Too few measurements were found to check this sort of step. Against 2 barriers to ethylene's leaving from ethyl groups on Si(001), with and without Ge, with zero-point terms added and the lowest of our mechanisms for each, r²SCAN+rVV10 was off by 0.06 eV on average (3% of their mean size), and too high in 1. On the same structures the error was 0.17 eV (9%) in HSE06-D3(BJ), 0.16 eV (8%) in rev-vdW-DF2, 0.59 eV (31%) in RPBE. Both references rest on desorption peaks with an assumed prefactor, and are uncertain by about 15%. These checks, and any counts of repeated searches, are from calculations in our DFT code, another code. On our DFT code's structures for 81 cases, VASP's barriers and energies differed from that code's by a mean 0.016 eV in r²SCAN+rVV10 (1.4% of their mean size), by 0.009 eV or less in HSE06-D3(BJ) and RPBE (under 1%), and by 0.031 eV in rev-vdW-DF2 (3%). In the 38 quickest of 64 cases that were repeated whole, r²SCAN+rVV10's values differed by a median 0.013 eV (1%). But three of those searches ended with another path or site, and had values up to fourfold, or 1.5 eV, apart. RPBE has no dispersion term, so can put a state that dispersion binds, as it does a large adsorbed molecule, far too high. The methods' agreement is therefore also counted without it. A value “on a cluster” is a hybrid's on the slab, corrected to the named method on a cluster that is cut from it, and so isn't independent of that hybrid's."}, {"for": ["CH(CH₃)₂* → H* + C₃H₆(g), at the two atoms of one dimer (Si–CH(CH₃)₂ and Si–H)", "GeH₂C₄H₉* → GeH₃* + CH₂C(CH₃)₂(g), at the two atoms of one dimer (Si–GeH₂C₄H₉ and Si–H)"], "about": "Plane-wave PAW DFT on slabs in VASP 6.6.1, with no zero-point terms. A learned potential proposed the structures, r²SCAN+rVV10 converged them, and any other method is a single point on those. Too few measurements were found to check this sort of step. Against 2 barriers to ethylene's leaving from ethyl groups on Si(001), with and without Ge, with zero-point terms added and the lowest of our mechanisms for each, r²SCAN+rVV10 was off by 0.06 eV on average (3% of their mean size), and too high in 1. On the same structures the error was 0.17 eV (9%) in HSE06-D3(BJ), 0.16 eV (8%) in rev-vdW-DF2, 0.59 eV (31%) in RPBE. Both references rest on desorption peaks with an assumed prefactor, and are uncertain by about 15%. These checks, and any counts of repeated searches, are from calculations in our DFT code, another code. On our DFT code's structures for 81 cases, VASP's barriers and energies differed from that code's by a mean 0.016 eV in r²SCAN+rVV10 (1.4% of their mean size), by 0.009 eV or less in HSE06-D3(BJ) and RPBE (under 1%), and by 0.031 eV in rev-vdW-DF2 (3%). In the 38 quickest of 64 cases that were repeated whole, r²SCAN+rVV10's values differed by a median 0.013 eV (1%). But three of those searches ended with another path or site, and had values up to fourfold, or 1.5 eV, apart. RPBE has no dispersion term, so can put a state that dispersion binds, as it does a large adsorbed molecule, far too high. The methods' agreement is therefore also counted without it."}], "members": [{"member": "B(C₂H₅)₂* → BH(C₂H₅)* + C₂H₄(g), at the two atoms of one dimer (Si–B(C₂H₅)₂ and Si–H)", "note": "Its own record lists a doubt.", "r²SCAN+rVV10": 1.71, "CCSD(T) on a cluster": 1.59, "HSE06-D3(BJ)": 1.77, "rev-vdW-DF2": 1.59, "RPBE": 1.12, "ωB97M-V on a cluster": 1.64}, {"member": "CH(CH₃)₂* → H* + C₃H₆(g), at the two atoms of one dimer (Si–CH(CH₃)₂ and Si–H)", "note": "Its own record lists a doubt.", "r²SCAN+rVV10": 1.53, "HSE06-D3(BJ)": 1.64, "rev-vdW-DF2": 1.45, "RPBE": 0.73}, {"member": "CH₂CH(CH₃)₂* → H* + CH₂C(CH₃)₂(g), at the two atoms of one dimer (Si–CH₂CH(CH₃)₂ and Si–H)", "r²SCAN+rVV10": 1.48, "CCSD(T) on a cluster": 1.48, "HSE06-D3(BJ)": 1.6, "rev-vdW-DF2": 1.41, "RPBE": 0.58, "ωB97M-V on a cluster": 1.51}, {"member": "C₃H₇* → H* + C₃H₆(g), at the two atoms of one dimer (Si–C₃H₇ and Si–H)", "r²SCAN+rVV10": 1.58, "CCSD(T) on a cluster": 1.53, "HSE06-D3(BJ)": 1.69, "rev-vdW-DF2": 1.48, "RPBE": 0.87, "ωB97M-V on a cluster": 1.57}, {"member": "Ga(C₂H₅)₂* → GaH(C₂H₅)* + C₂H₄(g), at the two atoms of one dimer (Si–Ga(C₂H₅)₂ and Si–H)", "r²SCAN+rVV10": 1.48, "CCSD(T) on a cluster": 1.39, "HSE06-D3(BJ)": 1.56, "rev-vdW-DF2": 1.35, "RPBE": 0.84, "ωB97M-V on a cluster": 1.41}, {"member": "GeH₂C₄H₉* → GeH₃* + CH₂C(CH₃)₂(g), at the two atoms of one dimer (Si–GeH₂C₄H₉ and Si–H)", "r²SCAN+rVV10": 1.23, "HSE06-D3(BJ)": 1.3, "rev-vdW-DF2": 1.14, "RPBE": 0.7}], "agreement": {"margin": 0.03, "all methods but CCSD(T) on a cluster and RPBE and ωB97M-V on a cluster": {"on_each_member's_sign": {"agree": 6, "disagree": 0}, "on_each_pair's_order": {"agree": 13, "disagree": 0, "too_close_to_tell": 2}}, "all methods": {"on_each_member's_sign": {"agree": 6, "disagree": 0}, "on_each_pair's_order": {"agree": 9, "disagree": 3, "too_close_to_tell": 3}}, "HSE06-D3(BJ) against r²SCAN+rVV10": {"on_each_member's_sign": {"agree": 6, "disagree": 0}, "on_each_pair's_order": {"agree": 14, "disagree": 0, "too_close_to_tell": 1}, "mean_difference": 0.0917, "mean_absolute_difference_as_percent_of_the_mean_size": 6.1, "mean_absolute_difference_in_changes_between_members_as_percent_of_their_mean_size": 16.4}, "rev-vdW-DF2 against r²SCAN+rVV10": {"on_each_member's_sign": {"agree": 6, "disagree": 0}, "on_each_pair's_order": {"agree": 13, "disagree": 0, "too_close_to_tell": 2}, "mean_difference": -0.0983, "mean_absolute_difference_as_percent_of_the_mean_size": 6.5, "mean_absolute_difference_in_changes_between_members_as_percent_of_their_mean_size": 15.6}, "RPBE against r²SCAN+rVV10": {"on_each_member's_sign": {"agree": 6, "disagree": 0}, "on_each_pair's_order": {"agree": 10, "disagree": 2, "too_close_to_tell": 3}, "mean_difference": -0.695, "mean_absolute_difference_as_percent_of_the_mean_size": 46.3, "mean_absolute_difference_in_changes_between_members_as_percent_of_their_mean_size": 92.7}, "CCSD(T) on a cluster against r²SCAN+rVV10": {"on_each_member's_sign": {"agree": 4, "disagree": 0}, "on_each_pair's_order": {"agree": 5, "disagree": 0, "too_close_to_tell": 1}, "mean_difference": -0.065, "mean_absolute_difference_as_percent_of_the_mean_size": 4.2, "mean_absolute_difference_in_changes_between_members_as_percent_of_their_mean_size": 50.6}, "ωB97M-V on a cluster against r²SCAN+rVV10": {"on_each_member's_sign": {"agree": 4, "disagree": 0}, "on_each_pair's_order": {"agree": 5, "disagree": 0, "too_close_to_tell": 1}, "mean_difference": -0.03, "mean_absolute_difference_as_percent_of_the_mean_size": 2.9, "mean_absolute_difference_in_changes_between_members_as_percent_of_their_mean_size": 45.6}}}]}